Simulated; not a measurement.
{"material": "amorphous In₇₅Sn₁₅Ga₁₀ oxide", "nominal_atomic_percent": {"Ga": 3.88, "In": 29.13, "O": 61.17, "Sn": 5.83}, "how_its_cells_were_made": "The learned potential PET-MAD-S 1.6 cooled 6 melts of about 103 atoms (starting temperature 3100 to 3400 K) at 69 to 220 K/ps, with its pressure corrected to DFT's, to 45% of their starting temperature, and then to 300 K in a few ps. VASP, in r²SCAN+rVV10 without spin, then relaxed each glass's atoms and volume at 0 K. Springs kept the hot anions from pairing. So fast a quench leaves more disorder than a real glass has, and the composition may really crystallise or unmix.", "cell": "Number 6 of 6. One cell's values scatter about the glass's.", "atoms_in_the_cell": {"Ga": 4, "In": 30, "O": 63, "Sn": 6}, "structure": {"method": "A learned potential's quench, last relaxed in r²SCAN+rVV10 by our DFT code.", "cubic_cell_side_angstrom": 11.03, "positions_angstrom": {"Ga": [[5.58, 8.78, 2.68], [1.0, 5.48, 1.04], [3.97, 4.01, 0.67], [8.7, 7.29, 7.38]], "In": [[1.72, 4.26, 9.17], [0.11, 3.2, 6.72], [0.29, 10.91, 3.91], [2.63, 8.81, 5.14], [4.4, 10.73, 10.52], [2.93, 9.89, 2.16], [6.09, 3.45, 3.78], [7.31, 7.85, 10.4], [8.96, 4.79, 9.89], [5.47, 2.29, 9.41], [9.43, 1.69, 1.46], [0.67, 6.58, 6.92], [7.77, 10.76, 7.91], [3.3, 3.55, 6.4], [8.96, 9.42, 1.68], [1.74, 1.95, 0.9], [10.96, 9.92, 7.3], [8.17, 9.23, 4.98], [3.68, 6.01, 3.09], [7.12, 3.29, 7.05], [10.82, 7.47, 10.23], [0.73, 10.25, 10.62], [8.64, 1.71, 4.59], [5.33, 0.14, 5.07], [9.65, 1.82, 9.43], [8.58, 5.34, 5.08], [2.71, 0.45, 7.4], [5.13, 9.0, 7.93], [5.62, 6.57, 5.57], [3.16, 2.14, 3.82]], "O": [[6.75, 9.49, 9.23], [2.87, 5.61, 0.78], [6.83, 10.11, 3.5], [10.39, 10.85, 2.09], [1.26, 10.71, 8.69], [6.73, 1.91, 5.45], [0.76, 7.76, 5.3], [9.68, 0.52, 7.89], [5.91, 7.07, 3.46], [7.28, 4.77, 8.56], [6.52, 10.02, 6.37], [7.61, 2.06, 2.73], [5.22, 4.83, 2.07], [5.12, 1.47, 3.3], [10.83, 6.84, 1.46], [9.03, 9.07, 7.03], [7.97, 0.1, 0.86], [4.19, 9.67, 3.91], [4.91, 3.74, 7.76], [9.46, 10.92, 5.0], [10.46, 3.58, 8.66], [11.03, 1.24, 10.95], [8.05, 5.95, 0.35], [1.26, 10.56, 5.78], [3.29, 5.91, 9.19], [3.89, 7.88, 1.79], [4.1, 4.05, 4.5], [7.15, 8.16, 1.47], [0.36, 8.04, 8.26], [9.42, 8.33, 3.47], [1.37, 9.01, 3.23], [2.77, 3.06, 10.44], [7.67, 7.25, 5.74], [3.98, 8.92, 9.67], [7.75, 4.79, 3.2], [1.39, 3.13, 4.93], [5.34, 4.06, 10.47], [0.43, 3.74, 1.47], [9.86, 9.22, 10.78], [5.09, 10.15, 1.43], [5.49, 6.78, 10.54], [3.75, 1.44, 5.75], [1.94, 0.75, 2.9], [1.62, 4.83, 7.1], [2.53, 11.01, 0.42], [9.74, 5.89, 6.81], [0.31, 5.45, 10.26], [9.17, 3.29, 5.93], [5.34, 1.44, 0.28], [4.49, 0.6, 8.64], [6.6, 4.71, 5.57], [5.57, 6.96, 7.62], [1.6, 5.71, 3.08], [1.9, 2.42, 7.63], [10.3, 2.27, 3.39], [3.07, 3.13, 2.02], [3.63, 6.9, 5.04], [1.64, 8.27, 10.99], [7.32, 1.75, 8.51], [8.83, 7.0, 9.2], [3.69, 9.7, 6.68], [10.37, 5.51, 4.1], [8.77, 2.95, 10.91]], "Sn": [[0.39, 3.96, 3.44], [6.9, 6.04, 1.93], [6.35, 0.68, 1.87], [0.16, 7.31, 3.39], [3.45, 7.33, 10.78], [5.31, 5.44, 8.97]]}}, "density": {"method": "The volume that VASP's r²SCAN+rVV10 gave after the learned potential's quench.", "known_error": "It was 4% from the measured density (root mean square) in 45 oxide glasses and dense films.", "g_per_cm3": 6.74}, "thermal_conductivity": {"method": "Calculated by the harmonic theory of Allen and Feldman, in r²SCAN+rVV10 without spin, by our plane-wave PAW DFT code. That relaxed the cell's atoms again at its volume, to 0.003 eV/Å, and found its force constants by perturbation theory, at 500 eV and Γ. They were interpolated to 4×4×4 wavevectors, with the long-ranged forces of the Born charges. A mode's diffusivity sums its couplings to the others by the heat flux, and we gave that sum's delta function a Gaussian's standard deviation of 0.98 meV, which is four spacings of the lower half of the modes. The modes have Bose–Einstein statistics, and the structure is frozen at every temperature. Anharmonicity, the long free paths of sound waves, any electrons' heat and a film's interfaces are left out.", "known_error": "It usually reads low, and it failed its check on films. For about 55 bulk oxide glasses at room temperature, it gave a median 0.8 of the measured value, and 0.65 to 1.1 for eight in ten. About a quarter of those were measured as diffusivities, which we multiplied by our own heat capacities. For 19 oxide and nitride films the median was 0.8 too, but that range was 0.5 to 1.6, and it predicted the changes between one laboratory's films no better than assuming none. In–Zn and In–Ga–Zn oxides read 0.45 to 0.75, and no oxide of Hf or Zr could be checked. Other temperatures are nearly unchecked, and the cold values can be much lower still, as Si₃N₄'s was at 100 K.", "at_300_k_w_per_m_k": 0.798, "along_x_y_and_z_at_300_k_w_per_m_k": [0.76, 0.802, 0.833], "by_temperature_w_per_m_k": {"100 K": 0.44, "150 K": 0.583, "200 K": 0.683, "250 K": 0.751, "300 K": 0.798, "400 K": 0.855, "500 K": 0.886, "600 K": 0.904}}, "dielectric_response": {"method": "Perturbation theory in r²SCAN+rVV10 by our DFT code, on a shifted 2×2×2 mesh, with the ions' part from the harmonic modes at Γ. One soft mode can dominate that part in a cell.", "known_error": "These weren't themselves checked against measurements. In 356 oxide cells both constants were a median 2% above those of a method in VASP, whose static constant erred by about 25% against measured oxides. That one was 1.6 to 1.8 times too high for five of nine films with much La or Zr, and only 0.4 to 0.6 of the four highest measured constants, those of Nb₂O₅, SrTa₂O₆, LaLuO₃ and a bismuth borate.", "electronic_dielectric_constant": 4.42, "static_dielectric_constant": 15.1, "mean_born_charges_e": {"Ga": 3.06, "In": 3.28, "O": -2.14, "Sn": 4.0}}, "notes_on_the_results": {"remarks": ["4 of the 6 melts showed Bragg peaks at first, and ended amorphous only when cooled again, faster."]}, "run_times": ["r²SCAN+rVV10 relaxation, perturbation theory with a field and Allen–Feldman sums in our DFT code (103 atoms): 725 s on 16 vCPUs (AMD EPYC)."]}